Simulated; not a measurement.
{"material": "amorphous Ti₆₉Nb₂₀Si₆La₅ oxide", "family": "optical oxide films and glasses", "design": {"base": "Ti", "second": "Nb", "second_percent": 20, "third": "La", "third_percent": 5, "fourth": "Si", "fourth_percent": 6}, "nominal_atomic_percent": {"La": 1.63, "Nb": 6.5, "O": 67.48, "Si": 1.95, "Ti": 22.44}, "method": "One cell of this glass, which learned potentials quenched from the melt and DFT then relaxed. One cell's values scatter about the glass's. Springs kept the hot anions from pairing. So fast a quench leaves more disorder than a real glass has, and the composition may really crystallise or unmix. VASP then calculated the cells in r²SCAN+rVV10 at one k-point, without spin. A cell counts as relaxed if no force is over 0.15 eV/Å. A learned potential proposes how the ions follow a strain or a field, and directions in which it slides are pinned. That can leave one cell's modulus a fifth too high. The moduli are Voigt's averages, an upper bound. Neighbours are counted within 1.32 times the cation's usual distance to its three nearest anions, and their means are over the cations. The mean bond length averages each kind of bond's median. The formation energy is from the elements' crystals and molecules, whose runs had their own cutoff and k-meshes, with no correction. The electrons' responses are plain r²SCAN's. The spectrum is of independent electrons on a finer mesh, with the empty bands raised by HSE06's shift. Tauc's line is fitted where α is 30,000 to 200,000 per cm, and no gap is given where it ends well below the cells' lowest transitions. The index is at 633 nm, from ε∞ in a finite field, with that spectrum's dispersion.", "check_against_measurements": {"summary": "Against measurements on dense films and bulk glasses of oxides and oxynitrides, this method's mean error, and its root-mean-square error in a change, were: density 1% low and 5% (45 cases); Young's modulus 18% low and 21% (29 cases); index 1% high and 3% (34 cases); dielectric constant κ 3% low and 37% (76 cases); Tauc gap 13% low and 23% (31 cases, and 1 with no value). Over amorphous materials of all sorts, they were 1% high and 2% for 50 bond lengths, and 1% high and 13% for 53 coordination numbers. No formation energy or thermal conductivity was compared.", "properties": {"density": {"bar": "met", "least_change_taken_as_resolved": "12%"}, "Young's modulus": {"bar": "missed, with an error in a change of 21% (23% among films), against a bar of 11% and 64% for predicting no change", "least_change_taken_as_resolved": "26%"}, "refractive index": {"bar": "missed, with an error in a change of 4.1% among films, against a bar of 3.5% and 19% for predicting no change", "least_change_taken_as_resolved": "7%"}, "dielectric constant κ": {"bar": "missed, with an error in a change of 37% (45% among films), against a bar of 15% and 90% for predicting no change", "least_change_taken_as_resolved": "57%"}, "Tauc gap": {"bar": "missed, with an error in a change of 23%, against a bar of 9% and 39% for predicting no change", "least_change_taken_as_resolved": "26%"}, "mean bond length": {"bar": "missed, with an error in a change of 2.7% among films, against a bar of 2% and 22% for predicting no change", "least_change_taken_as_resolved": "4%"}, "mean coordination number": {"bar": "missed, with an error in a change of 13% (15% among films), against a bar of 10% and 69% for predicting no change", "least_change_taken_as_resolved": "17%"}}}, "atoms_in_the_cell": {"La": 1, "Nb": 7, "O": 67, "Si": 2, "Ti": 22}, "density_g_per_cm3": 4.254, "youngs_modulus_gpa": 122.725, "mean_coordination": 5.75, "mean_bond_length_angstrom": 1.956, "formation_energy_ev_per_atom": -3.174, "static_dielectric_constant": 27.451, "refractive_index": 2.345, "tauc_gap_ev": 3.919, "bulk_modulus_gpa": 99.545, "shear_modulus_gpa": 47.401, "electronic_dielectric_constant": 5.185, "hse06_gap_between_levels_at_gamma_ev": 3.838, "failures": [], "structure_from_the_learned_potential": {"cubic_cell_side_angstrom": 10.505, "positions_angstrom": {"La": [[7.319, 7.505, 8.002]], "Nb": [[4.068, 6.919, 6.554], [9.363, 2.096, 2.115], [2.312, 2.964, 3.665], [7.683, 4.146, 10.152], [8.194, 2.094, 5.314], [1.977, 10.262, 3.326], [5.677, 0.627, 3.067]], "O": [[6.139, 1.081, 1.335], [0.065, 9.161, 0.464], [6.84, 1.751, 4.064], [1.747, 4.303, 7.077], [3.552, 1.835, 10.263], [0.454, 5.957, 8.847], [3.765, 9.766, 7.561], [4.172, 3.994, 8.586], [2.425, 8.19, 2.408], [9.299, 2.802, 3.862], [7.149, 6.761, 5.342], [5.127, 4.078, 0.685], [4.34, 7.376, 4.472], [0.93, 4.151, 4.122], [4.539, 7.276, 0.736], [10.319, 1.562, 0.439], [5.596, 8.375, 6.358], [2.734, 3.174, 1.773], [3.407, 3.385, 5.077], [8.026, 3.161, 1.279], [9.024, 5.418, 3.387], [4.29, 9.859, 10.262], [1.548, 0.46, 9.535], [2.225, 6.527, 5.472], [8.884, 8.156, 2.545], [7.513, 9.796, 7.382], [4.994, 7.085, 8.426], [2.212, 1.235, 4.607], [9.331, 8.58, 5.434], [1.56, 3.288, 10.023], [5.796, 0.493, 8.741], [6.918, 8.523, 10.166], [6.215, 4.324, 3.255], [6.779, 1.472, 6.603], [0.801, 6.489, 3.096], [1.059, 10.36, 6.736], [9.763, 5.434, 6.489], [9.579, 0.713, 8.137], [8.049, 0.39, 10.067], [7.647, 4.211, 5.519], [3.11, 1.72, 7.42], [2.47, 9.278, 4.892], [2.405, 0.007, 1.417], [9.47, 4.152, 9.826], [4.717, 0.349, 5.457], [9.536, 8.852, 8.798], [0.275, 9.488, 3.277], [2.268, 8.172, 9.861], [0.967, 1.631, 2.603], [4.467, 2.143, 3.083], [4.044, 10.043, 3.062], [5.774, 9.221, 1.706], [3.44, 5.207, 3.063], [0.089, 6.695, 0.557], [8.71, 0.482, 2.528], [6.529, 6.912, 2.914], [7.714, 5.129, 8.125], [6.909, 9.597, 4.078], [2.705, 6.589, 7.863], [8.873, 2.861, 7.085], [0.566, 7.885, 7.359], [2.649, 5.458, 10.416], [9.177, 0.514, 5.34], [0.112, 4.231, 1.677], [7.062, 2.733, 9.163], [4.591, 5.254, 6.364], [7.124, 5.949, 0.19]], "Si": [[8.532, 4.464, 6.904], [0.044, 5.048, 3.075]], "Ti": [[2.708, 6.737, 3.688], [0.626, 4.829, 10.38], [3.244, 0.529, 8.986], [3.856, 9.07, 1.361], [7.387, 5.428, 4.049], [0.482, 7.778, 9.432], [0.928, 6.09, 6.952], [3.548, 3.75, 10.187], [3.309, 3.578, 6.949], [5.667, 10.276, 6.899], [9.846, 0.056, 9.843], [8.917, 9.474, 3.954], [6.111, 7.969, 4.464], [1.742, 1.678, 0.687], [2.866, 0.105, 6.122], [0.04, 8.001, 1.919], [6.359, 7.379, 1.061], [6.233, 10.27, 10.463], [7.716, 1.221, 8.225], [4.718, 3.909, 2.425], [3.493, 6.879, 9.565], [10.007, 9.599, 6.926]]}}, "structure_relaxed_by_dft": {"cubic_cell_side_angstrom": 10.505, "positions_angstrom": {"La": [[7.316, 7.5, 8.03]], "Nb": [[4.071, 6.931, 6.55], [9.363, 2.122, 2.108], [2.346, 2.968, 3.663], [7.623, 4.152, 10.188], [8.192, 2.107, 5.284], [1.969, 10.276, 3.311], [5.673, 0.604, 3.075]], "O": [[6.136, 1.088, 1.348], [0.05, 9.151, 0.458], [6.837, 1.754, 4.049], [1.768, 4.302, 7.076], [3.544, 1.829, 10.253], [0.468, 5.932, 8.839], [3.764, 9.773, 7.561], [4.191, 4.0, 8.583], [2.423, 8.196, 2.396], [9.335, 2.814, 3.872], [7.147, 6.765, 5.368], [5.158, 4.058, 0.669], [4.34, 7.377, 4.458], [0.969, 4.159, 4.147], [4.548, 7.287, 0.739], [10.316, 1.566, 0.451], [5.585, 8.376, 6.363], [2.742, 3.176, 1.756], [3.433, 3.379, 5.096], [7.987, 3.16, 1.298], [9.043, 5.424, 3.428], [4.288, 9.865, 10.248], [1.519, 0.459, 9.521], [2.214, 6.53, 5.458], [8.883, 8.159, 2.528], [7.514, 9.789, 7.364], [4.986, 7.092, 8.434], [2.221, 1.226, 4.607], [9.32, 8.578, 5.432], [1.557, 3.29, 10.031], [5.812, 0.501, 8.733], [6.893, 8.543, 10.167], [6.241, 4.328, 3.257], [6.779, 1.466, 6.596], [0.813, 6.478, 3.069], [1.068, 10.348, 6.729], [9.771, 5.398, 6.499], [9.578, 0.72, 8.134], [8.05, 0.396, 10.067], [7.644, 4.21, 5.526], [3.116, 1.713, 7.414], [2.482, 9.269, 4.877], [2.377, 10.505, 1.394], [9.427, 4.178, 9.877], [4.728, 0.325, 5.434], [9.54, 8.869, 8.794], [0.28, 9.474, 3.279], [2.263, 8.171, 9.887], [0.983, 1.645, 2.608], [4.47, 2.167, 3.089], [4.021, 10.068, 3.037], [5.764, 9.225, 1.72], [3.448, 5.178, 3.073], [0.105, 6.68, 0.543], [8.739, 0.494, 2.548], [6.544, 6.927, 2.937], [7.696, 5.123, 8.137], [6.916, 9.598, 4.072], [2.698, 6.612, 7.864], [8.845, 2.844, 7.103], [0.551, 7.861, 7.368], [2.668, 5.45, 10.427], [9.17, 0.516, 5.338], [0.097, 4.198, 1.703], [7.047, 2.739, 9.165], [4.613, 5.279, 6.355], [7.104, 5.966, 0.192]], "Si": [[8.519, 4.45, 6.921], [0.056, 5.031, 3.098]], "Ti": [[2.709, 6.733, 3.688], [0.592, 4.826, 10.381], [3.218, 0.523, 8.977], [3.83, 9.072, 1.338], [7.395, 5.448, 4.067], [0.493, 7.77, 9.419], [0.934, 6.064, 6.947], [3.558, 3.747, 10.188], [3.327, 3.562, 6.955], [5.7, 10.294, 6.902], [9.86, 0.061, 9.835], [8.925, 9.471, 3.94], [6.112, 7.977, 4.479], [1.735, 1.698, 0.689], [2.879, 0.082, 6.104], [0.049, 7.993, 1.91], [6.358, 7.402, 1.081], [6.233, 10.29, 10.465], [7.723, 1.255, 8.22], [4.75, 3.911, 2.426], [3.491, 6.869, 9.56], [10.001, 9.611, 6.914]]}}, "run_times": ["melt and quench on the learned potential PET-MAD-S 1.6 (with VASP's single points, to correct its pressure), 6 runs (98 to 102 atoms): 6,715 to 9,488 s each on 4 vCPUs (AMD EPYC).", "r²SCAN+rVV10 relaxation in VASP, 6 runs (98 to 102 atoms): 365 to 2,545 s each on 16 vCPUs (AMD EPYC, Intel Xeon).", "r²SCAN response to a field in VASP, 4 runs (98 to 102 atoms): 2,788 to 4,270 s each on 16 vCPUs (AMD EPYC).", "r²SCAN+rVV10 force constants in VASP, 4 runs (98 to 102 atoms): 871 to 1,372 s each on 16 vCPUs (AMD EPYC, Intel Xeon).", "r²SCAN+rVV10 elastic constants in VASP, 6 runs (98 to 102 atoms): 1,378 to 2,549 s each on 16 vCPUs (AMD EPYC, Intel Xeon).", "HSE06 levels in VASP, 4 runs (98 to 102 atoms): 191 to 382 s each on 16 vCPUs (AMD EPYC, Intel Xeon).", "r²SCAN optical spectrum in VASP, 4 runs (98 to 102 atoms): 1,052 to 1,675 s each on 16 vCPUs (AMD EPYC).", "r²SCAN response to a field in VASP (again, by damped steps, as the Born charges had missed their sum rule) (99 atoms): 6,082 s on 16 vCPUs (AMD EPYC)."]}